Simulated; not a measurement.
{"formula": "K2HBO2", "space_group": "Cmc2_1", "property": "band gap", "method": {"name": "HSE06, without phonons or spin–orbit coupling, but for the values that name the coupling", "program": "dft"}, "notes": ["HSE06's band edges were sought on its k-mesh, at points where the ground state's bands lie at or near their edges, and where its own levels pointed to a narrower gap. So a place that symmetry doesn't fix is usually taken from those bands, and is only rough.", "Coordinates of k are in the reciprocal axes of the conventional cell."], "values": {"band_gap_eV": 6.17, "gap_type": "indirect", "valence_top_at": "zone-boundary point k = (0.5, 0.5, 0)", "conduction_bottom_at": "near k = (0, 0.27, 0)", "least_direct_gap_eV": 6.24, "least_direct_gap_at": "near k = (0, 0.33, 0)", "band_gap_with_spin_orbit_eV": 6.17}, "structure": {"cell": {"a": 11.071, "b": 5.803, "c": 5.676}, "sites": [["K", "8b", 0.1501, 0.2466, 0], ["H", "4a", 0, 0.4352, 0.3127], ["B", "4a", 0, 0.2762, 0.4677], ["O", "8b", 0.1114, 0.2075, 0.5304]], "relaxed_in": "r²SCAN", "starting_structure": "a calculated one from the Alexandria database"}, "ground_state": {"method": "r²SCAN", "program": "dft", "energy_above_hull_meV_per_atom": 54, "band_gap_eV": 5.22, "magnetic_order": "none"}, "notes_on_the_results": {"notes": ["Spin–orbit coupling doesn't change the gap in r²SCAN on this structure, and so is taken not to change HSE06's."], "on_the_method": {"known_error": "In our tests on 19 crystals other than halides to which it gave over 6 eV, HSE06 missed the measured gap, mostly an edge of absorption, by 0.65 eV on average, and was usually too narrow."}}, "run_times": {"this_property": ["HSE06 single point with band energies (12 atoms, 36 k-points, bands at 5 k-points): 18 s on 16 vCPUs (Intel Xeon).", "r²SCAN+SOC single point with band energies (12 atoms, 48 k-points, with a search for the band edges over many further k-points): 35 s on 16 vCPUs (Intel Xeon).", "Together these used 14 vCPU-minutes.", "Of these, the runs added for a study of the band edges with spin–orbit coupling (methods run: r²SCAN+SOC) used 9.3 vCPU-minutes.", "A calculation may also rest on runs that weren't added for it."]}}